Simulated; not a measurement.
{"formula": "LiCeOSe", "space_group": "P4/nmm", "property": "refractive index and optical absorption", "method": {"name": "r²SCAN by independent particles, moved to HSE06's gap, without excitons, local fields, phonons or spin–orbit coupling", "program": "dft", "known_error": "We have no test on magnets, and in our tests on 54 other crystals with direct gaps over 1.2 eV, it missed the refractive index measured below the gap by 3% on average."}, "notes": ["Spin–orbit coupling, which is left out, splits a partly filled f shell, and may change the gap and this spectrum markedly.", "The onsets share the error of HSE06's gap. We have no test on such magnets, and in our tests on 44 magnetic insulators of 3d metals HSE06 missed the measured gap by 0.7 eV on average.", "The remaining notes are on the crystal's structure and ground state.", "r²SCAN leaves the 4f electron of trivalent Ce at the Fermi level, which can make an insulator a metal. A partly filled 4f shell has several states in r²SCAN, and a calculation can end in one that is up to 0.1 eV per atom above the lowest.", "Beside the open 4f shell of trivalent Ce, Eu or Yb, the gap in r²SCAN usually opens at the 4f levels, and was 4 to 8 times too narrow in our tests on five oxides.", "r²SCAN can choose the wrong magnetic order, or give one to a crystal that really has none."], "caution": "Some of these results are doubtful; see the notes after them.", "structure": {"origin_choice": 2, "cell": {"a": 4.055, "c": 9.016}, "sites": [["Li", "2a", 0.75, 0.25, 0], ["Ce", "2c", 0.25, 0.25, 0.3672], ["O", "2b", 0.75, 0.25, 0.5], ["Se", "2c", 0.25, 0.25, 0.8282]], "relaxed_in": "r²SCAN", "starting_structure": "a calculated one from the Open Quantum Materials Database"}, "values": {"refractive_index_at_long_wavelengths": 2.1, "electronic_permittivity": 4.42, "refractive_index_at_589_nm": 2.16, "refractive_index_at_589_nm_by_polarisation": {"across c": 2.17, "along c": 2.13}, "birefringence_at_long_wavelengths": 0.059, "birefringence_at_589_nm": 0.061, "abbe_number": 25, "onset_of_direct_absorption_at_1_per_μm_eV": 3.03, "onset_above_band_gap_eV": 0.09, "onset_of_direct_absorption_at_10_per_μm_eV": 5.72, "direct_absorption_at_589_nm_per_μm": 0, "efficiency_of_an_ideal_solar_cell_0.5_μm_thick_by_direct_absorption_percent": 3.5}, "ground_state": {"method": "r²SCAN", "program": "dft", "energy_above_hull_meV_per_atom": 0, "magnetic_order": "antiferromagnetic", "kind_of_order_is_decided_in_this_method": false}, "notes_on_the_results": {"notes": ["Every transition is moved up by 2.25 eV, which makes the least direct gap 2.94 eV, as in HSE06. That is also its band gap.", "The transition across r²SCAN's least direct gap is forbidden or nearly so: its Kane energy 2|p|²/m is under 0.01 eV. The first transition at that point whose mean Kane energy is 1 eV or more lies 3.02 eV higher.", "Some polarisation reaches 1 per μm at 3.00 eV, and at 3.19 eV all of them do, a spread of 0.19 eV. By axis, it is first reached at 3.12 eV across c and 3.00 eV along c. In between, the strongest absorption falls back to 1.9 per μm, at 3.10 eV.", "Up to 10 eV, the mean ε₂, smoothed by 0.1 eV, has peaks of 0.33 at 3.3 eV, 0.61 at 3.8 eV, 7.1 at 7.0 eV and 6.8 at 8.0 eV.", "Sunlight (AM1.5G) offers 2.2 mA/cm² above the band gap of 2.94 eV, of which a film 500 nm thick on a mirror, with no reflection at its front, absorbs 1.4. With only the radiative loss of a perfect absorber with that gap, a film's efficiency would be 3.5%. That is as uncertain as the absorption near the edge.", "The shift exceeds the gap that it corrects, so the strength of the absorption near the edge is uncertain. Where that absorption is strong, the index is uncertain too, even at long wavelengths. In a magnet one shift for all transitions is crude, and those within an ion's own shell, which colour many such crystals, are missing. Its magnetic order, with its orbitals, has less symmetry than the given structure, and so adds to any difference between polarisations. Domains, or warmth, would average that part out. r²SCAN misplaces the f levels of Ce, so the transitions from or to them are unreliable.", "The order of its spins splits polarisations that the given structure makes alike, so the spread of the onsets is unsure, and the birefringence may owe something to that order.", "The remaining notes are on the crystal's structure and ground state.", "The magnetic order is undecided, since the states that were compared may fill their orbitals differently.", "In its magnetic order, a distortion shifts atoms by up to 0.01 Å, which is averaged out in the structure that is given."]}, "run_times": {"this_property": ["HSE06 single point with band energies (16 atoms, 45 k-points, bands at 9 k-points, spin-polarised): 47 min on 16 vCPUs (Intel Xeon).", "r²SCAN single point with independent-particle optics, 2 runs (16 atoms, 126 k-points, spin-polarised): 2.9 min (1 k-point for the optics, 71 empty bands) and 14 min (107 empty bands, k·p interpolation between the k-points) on 16 vCPUs (AMD EPYC).", "Together these used 17 vCPU-hours."]}}